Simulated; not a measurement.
{"formula": "CeIrSn", "space_group": "P-62m", "property": "Bader charges", "method": {"name": "r²SCAN, with Bader's analysis of the density", "program": "our DFT code", "known_error": "In our tests on over 100 crystals, our DFT code's and VASP's mean charges of an element differed by 0.01 e in the median, and by about 0.3 e at most, in perchlorates, where our DFT code's match a calculation with all the electrons."}, "notes": ["Sites are numbered by element in the order of the structure's list, and are given only where an element's atoms differ by 0.05 e or more.", "A Bader charge is not an oxidation state: in a salt it's usually smaller, and in an alloy it also counts how the atoms share the space.", "Our own script averages the atoms' charges, and gives any maximum of the density on a bond between two like atoms of a non-metal or metalloid to those atoms.", "Electrons between the atoms, as in an electride, count as an atom's unless the density has a maximum there.", "The values leave out spin–orbit coupling.", "The remaining notes are on the crystal's structure and ground state.", "r²SCAN leaves the 4f electron of trivalent Ce at the Fermi level, which can make an insulator a metal. A partly filled 4f shell has several states in r²SCAN, and a calculation can end in one that is up to 0.1 eV per atom above the lowest.", "r²SCAN can give a metal moments that are too large, or that the real one lacks, and can choose the wrong order."], "caution": "The crystal's structure or ground state is in some doubt; see the notes after the results.", "structure": {"cell": {"a": 7.466, "c": 4.075}, "sites": [["Ce", "3f", 0.414, 0, 0], ["Ir", "1a", 0, 0, 0], ["Ir", "2d", "1/3", "2/3", 0.5], ["Sn", "3g", 0.7483, 0, 0.5]], "relaxed_in": "r²SCAN", "starting_structure": "a calculated one from the Materials Project"}, "values": {"mean_charges_e": {"Ce": 1.47, "Ir": -1.57, "Sn": 0.11}, "charges_of_unlike_sites_e": {"Ir1": -1.49, "Ir2": -1.61}, "mean_basin_volumes_Å3": {"Ce": 19.5, "Ir": 25.0, "Sn": 21.0}}, "ground_state": {"method": "r²SCAN", "program": "our DFT code", "energy_above_hull_meV_per_atom": 0, "magnetic_order": "antiferromagnetic", "kind_of_order_is_decided_in_this_method": false}, "notes_on_the_results": {"notes": ["The remaining notes are on the crystal's structure and ground state.", "Learned potentials relaxed some other structures of this formula and put them higher, and DFT didn't calculate them, so one may still be lower.", "The magnetic order is undecided, since the states that were compared may fill their orbitals differently.", "In its magnetic order, a distortion shifts atoms by up to 0.06 Å, which is averaged out in the structure that is given."]}, "run_times": {"this_property": ["Our DFT code, r²SCAN single point with Bader charges (18 atoms, 288 k-points, spin-polarised): 5.8 min on 16 vCPUs (AMD EPYC)."]}}